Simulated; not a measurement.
{"formula": "SrCrO4", "space_group": "P2_1/c", "property": "relaxed structure and ground state", "method": {"name": "LAK", "program": "VASP 6.6.1", "in_general": "The crystal is relaxed with density functional theory in VASP, a plane-wave PAW code, using LAK, a meta-GGA functional, with spin. DFT starts from a learned potential's guess (PET-MAD or PET-OMat) where that lies near the starting structure, and from the starting structure too where the guess goes far. A few collinear magnetic orders are tried wherever a moment survives, and the relaxation keeps the starting symmetry unless such an order lowers it. All this is at 0 K, for perfectly ordered crystals, without zero-point energy, spin–orbit coupling, a Hubbard U or long-range dispersion forces. VASP gives the energies, forces and stresses, and our own optimiser moves the atoms and the cell, with the stress corrected for the finite cutoff."}, "values": {"volume_Å3_per_atom": 14.49, "density_g_per_cm3": 3.89, "formation_energy_eV_per_atom": -2.562, "band_gap_eV": 3.17, "least_direct_gap_eV": 3.2, "magnetic_order": "none"}, "structure": {"cell": {"a": 6.78, "b": 7.417, "c": 8.633, "beta": 126.77}, "sites": [["Sr", "4e", 0.1689, 0.1581, 0.2721], ["Cr", "4e", 0.313, 0.6656, 0.1969], ["O", "4e", 0.1202, 0.6615, 0.6191], ["O", "4e", 0.2017, 0.5048, 0.2567], ["O", "4e", 0.3299, 0.6026, 0.023], ["O", "4e", 0.4058, 0.2207, 0.1215]], "relaxed_in": "LAK", "starting_structure": "a measured one from the Crystallography Open Database", "before_relaxation": {"space_group": "P2_1/c", "cell": {"a": 6.741, "b": 7.375, "c": 8.591, "beta": 126.77}, "sites": [["Sr", "4e", 0.1699, 0.159, 0.2719], ["Cr", "4e", 0.3108, 0.6649, 0.1977], ["O", "4e", 0.1177, 0.6627, 0.6201], ["O", "4e", 0.2022, 0.5055, 0.2584], ["O", "4e", 0.3275, 0.6012, 0.0256], ["O", "4e", 0.4105, 0.2179, 0.1224]]}}, "measured": ["Measured at an unlisted temperature: a = 6.741 Å, b = 7.375 Å, c = 8.591 Å and β = 126.77° (Effenberger and Pertlik, Zeitschrift für Kristallographie, 1986; COD 9014695). The relaxed volume is 1.6% larger. In the measured cell, the relaxed fractional coordinates put every atom within 0.04 Å of its measured place."], "notes_on_the_results": {"notes": ["Relaxed SrCrO₄: space group P2_1/c, 24 atoms in the primitive cell, 14.49 Å³ per atom, 3.89 g/cm³", "Neighbours: Sr has 9 O at 2.59 to 2.95 Å [1 more O at 3.28 Å]. Cr has 4 O (2 at 1.64, 1 at 1.65 and 1 at 1.66 Å) [CrO₄ tetrahedron, angles 106 to 112°]. O1 has 1 Cr at 1.66 Å and 3 Sr (1 at 2.64, 1 at 2.71 and 1 at 2.95 Å). O2 has 1 Cr at 1.65 Å and 2 Sr at 2.59 and 2.63 Å. O3 has 1 Cr at 1.64 Å and 2 Sr at 2.61 and 2.77 Å. O4 has 1 Cr at 1.64 Å and 2 Sr at 2.59 and 2.64 Å. The shortest Sr–Cr distance is 3.36 Å.", "Formation energy: −2.562 eV per atom, from fcc Sr (space group Fm-3m), antiferromagnetic bcc Cr (space group Im-3m) and O₂ molecules.", "Magnetism: no moments survive from a start with parallel spins.", "Band gap (LAK): 3.17 eV, indirect, from the zone-boundary point k = (0.5, 0, 0) to a point near k = (0.13, 0.11, 0.2). The least direct gap is 3.20 eV, at a point near k = (0.5, 0.09, 0). Here k is in the reciprocal axes of the conventional cell."]}, "run_times": {"this_calculation": ["The learned potential PET-OMat, first guess at the structure, which DFT may not use (24 atoms): 11 s on 4 vCPUs (AMD EPYC).", "VASP, LAK single point (24 atoms, 16 k-points, spin-polarised, light settings): 12 min on 4 vCPUs (AMD EPYC).", "VASP, LAK single point (24 atoms, 60 k-points): 6.7 min on 16 vCPUs (Intel Xeon).", "The learned potential PET-OMat, finite-difference Hessian to precondition DFT's relaxation (24 atoms): 12 s on 4 vCPUs (AMD EPYC).", "VASP, LAK relaxation (24 atoms, 16 k-points, 7 steps): 13 min on 16 vCPUs (Intel Xeon).", "VASP, LAK single point with band energies (24 atoms, 36 k-points, bands at 137 k-points): 22 min on 16 vCPUs (Intel Xeon).", "Together these used 12 vCPU-hours."]}}